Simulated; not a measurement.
{"formula": "BaMgPF", "space_group": "P4/nmm", "property": "lattice thermal conductivity", "of": {"temperature_K": 300}, "method": {"name": "the phonons' Boltzmann equation with three-phonon, four-phonon and isotope scattering, and wave-like tunnelling between branches, on forces from r²SCAN", "program": "The DFT code, phono3py 4.13 and FourPhonon 1.3, with our own scripts for the force constants", "known_error": "In our test of r²SCAN near 300 K on 44 crystals that are bonded in three dimensions, it lay typically 13% above single crystals' measured values and 50% above polycrystals', and one in ten was off by a factor of 2."}, "notes": ["The crystal is taken as perfectly ordered, and any mixing of its elements on one kind of site, as in a solid solution, would usually lower the conductivity, and greatly if their masses differ widely.", "The conductivity is a mean over directions, for the perfect lattice as it is at 0 K, whether or not that survives to this temperature.", "The force constants were fitted to the forces in 90 randomly displaced supercells, with Born charges found by perturbation theory with r²SCAN.", "The strongest bonds set the cubic forces' share, which says little of a loosely held atom.", "The carriers' medians are weighted by the heat that each mode carries, and that of the free path needn't be the product of the other two. These medians follow whichever modes still carry the heat, so more scattering can raise them.", "The carriers' speed along a direction is only its part that way, and the figures that name no direction are of the mean.", "Branches are counted from the lowest at each wavevector.", "The phonons' mesh has 1,183 wavevectors, and a listed mode's share of the heat is that of all its equivalent wavevectors together. The modes nearest Γ also stand for the longer waves that the mesh misses, so their shares, and those of the lowest frequencies, depend on the mesh.", "Tunnelling between branches is in the conductivity, and is left out of the shares of the heat and of the medians.", "Wavevectors q are in the reciprocal axes of the conventional cell.", "The remaining notes are on the crystal's structure and ground state.", "The gap in r²SCAN is typically 20 to 30% too narrow, by our tests."], "caution": "Some of these results are doubtful; see the notes after them.", "structure": {"origin_choice": 2, "cell": {"a": 4.319, "c": 9.518}, "sites": [["Ba", "2c", 0.25, 0.25, 0.3404], ["Mg", "2a", 0.75, 0.25, 0], ["P", "2c", 0.25, 0.25, 0.8478], ["F", "2b", 0.75, 0.25, 0.5]], "relaxed_in": "r²SCAN", "starting_structure": "a calculated one, made by putting other elements into a structure from the Materials Project or the Crystallography Open Database and relaxing it with the learned potential PET-OMat"}, "values": {"conductivity_W_per_m_K": 5.8, "conductivity_by_axis_W_per_m_K": {"a": 7.2, "b": 7.2, "c": 3.2}, "isotopically_pure_conductivity_W_per_m_K": 5.9, "conductivity_in_100_nm_grains_W_per_m_K": 3.8, "conductivity_by_axis_within_one_100_nm_grain_W_per_m_K": {"a": 5.1, "b": 5.1, "c": 1.3}, "frequency_below_which_heat_is_carried_in_100_nm_grains_cm-1": {"50%": 94, "90%": 237}, "percent_of_heat_by_the_lowest_three_branches_in_100_nm_grains": 43, "lattice_thermal_diffusivity_mm2_per_s": 3.4, "isochoric_heat_capacity_MJ_per_m3_K": 1.71, "heat_carriers": {"median_free_path_nm": 20, "median_speed_km_per_s": 2.3, "median_lifetime_ps": 11, "percent_of_heat_capacity_that_carries_half_the_heat": 2.6}, "heat_carriers_along_the_best_direction": {"median_speed_km_per_s": 1.7, "median_lifetime_ps": 7.8, "percent_of_heat_capacity_that_carries_half_the_heat": 2.6}, "heat_carriers_along_the_worst_direction": {"median_speed_km_per_s": 2.0, "median_lifetime_ps": 76, "percent_of_heat_capacity_that_carries_half_the_heat": 0.09}, "frequency_below_which_heat_is_carried_cm-1": {"50%": 55, "90%": 215}, "percent_of_heat_by_frequency_cm-1": {"0 to 50": 47, "50 to 100": 19, "100 to 150": 14, "150 to 200": 9, "200 to 250": 6, "250 to 300": 3, "over 300": 2}, "percent_of_heat_by_branch": {"1": 20, "2": 18, "3": 22, "4": 3, "5": 3, "6": 3, "7 to 24": 30}, "modes_that_carry_the_most_heat": [{"branch": 3, "at": "q = (0, 0, 1/7)", "equivalent_wavevectors": 2, "frequency_cm-1": 21, "speed_km_per_s": 4.2, "lifetime_ps": 260, "percent_of_heat": 4.9}, {"branch": 3, "at": "q = (1/13, 0, 0)", "equivalent_wavevectors": 4, "frequency_cm-1": 30, "speed_km_per_s": 4.7, "lifetime_ps": 76, "percent_of_heat": 4.6}, {"branch": 1, "at": "q = (1/13, 0, 1/7)", "equivalent_wavevectors": 8, "frequency_cm-1": 20, "speed_km_per_s": 2.4, "lifetime_ps": 150, "percent_of_heat": 3.8}, {"branch": 2, "at": "q = (1/13, 0, 0)", "equivalent_wavevectors": 4, "frequency_cm-1": 16, "speed_km_per_s": 2.6, "lifetime_ps": 160, "percent_of_heat": 3.0}, {"branch": 3, "at": "q = (1/13, 0, 1/7)", "equivalent_wavevectors": 8, "frequency_cm-1": 37, "speed_km_per_s": 4.2, "lifetime_ps": 34, "percent_of_heat": 2.7}, {"branch": 2, "at": "q = (1/13, 0, 1/7)", "equivalent_wavevectors": 8, "frequency_cm-1": 21, "speed_km_per_s": 2.5, "lifetime_ps": 68, "percent_of_heat": 1.9}, {"branch": 3, "at": "q = (1/13, 1/13, 0)", "equivalent_wavevectors": 4, "frequency_cm-1": 38, "speed_km_per_s": 3.8, "lifetime_ps": 48, "percent_of_heat": 1.6}, {"branch": 2, "at": "q = (1/13, 1/13, 0)", "equivalent_wavevectors": 4, "frequency_cm-1": 27, "speed_km_per_s": 2.9, "lifetime_ps": 76, "percent_of_heat": 1.4}], "heat_capacity_weighted_anharmonic_linewidth_percent_of_frequency": 1.4, "cubic_forces_at_classical_thermal_displacements_percent_of_harmonic": 19, "four_phonon_percent_of_heat_carrying_phonons_scattering": 7, "tunnelling_percent_of_conductivity": 2}, "ground_state": {"method": "r²SCAN", "program": "dft", "energy_above_hull_meV_per_atom": 0, "magnetic_order": "none"}, "notes_on_the_results": {"notes": ["The conductivity would be 9% higher without four-phonon scattering, and 4% lower in the relaxation-time approximation.", "Our own correction for the longest sound waves, which phono3py's mesh samples poorly, gives 11% of the conductivity.", "The grains' walls are taken to scatter every phonon. The conductivity in grains includes 0.13 W/(m K) of tunnelling, which was calculated again with the walls' scattering added to the modes' widths. The values by axis within one grain include tunnelling.", "By the fitted force constants, the lowest optical mode at Γ is 77 cm⁻¹, moving the atoms mostly perpendicular to c, with 39% of its kinetic energy on P, 35% on Mg and 24% on Ba; and the lowest mode of the waves that double the cell, at Z, is 38 cm⁻¹, moving the atoms mostly perpendicular to c, with 89% of its kinetic energy on Ba and 11% on F. Under 40 cm⁻¹ the fit can be off by tens of cm⁻¹, and can hide a weak instability. A mode can be low because its atoms are heavy, so these shares needn't show which atom is held most loosely.", "A separate calculation of its harmonic spectrum, by frozen waves, found no imaginary mode at its own wavevectors."]}, "run_times": {"this_property": ["Drawing of randomly displaced supercells: 1 s on 4 vCPUs (Intel Xeon).", "r²SCAN single point, 72 runs: from 8 s (24 atoms, 2×2×2 k-mesh) to 26 s (40 atoms, 6 k-points) on 4 vCPUs (AMD EPYC), summing to 20 min.", "r²SCAN single point, 22 runs (40 atoms): from 9 s (8 k-points) to 15 s (2×2×2 k-mesh) on 16 vCPUs (AMD EPYC), summing to 4.0 min.", "r²SCAN DFPT permittivity and Born charges with their ground state (8 atoms, 100 k-points, further k-points of its own for the field's response): 25 s on 16 vCPUs (AMD EPYC).", "phono3py and FourPhonon, phonon Boltzmann transport with three-phonon scattering and randomly sampled four-phonon processes, after a fit of force constants to given forces (8 atoms, 1,183 three-phonon q-points): 2.8 min on 16 vCPUs (AMD EPYC).", "Together these used 3.2 vCPU-hours."]}}